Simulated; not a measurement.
{"formula": "CuV2O6", "space_group": "C2/m", "property": "effective masses", "method": {"name": "r²SCAN without spin–orbit coupling or phonons, as the bare bands' conductivity masses, averaged over each edge's carriers at 300 K", "program": "The DFT code and BoltzTraP2 26.3.1", "known_error": "We have no test on magnets or on bands as narrow as its electrons' and holes', whose masses depend strongly on the functional, and whose real carriers often hop as small polarons."}, "notes": ["A carrier's mass is the harmonic mean over directions.", "The distance to the next band is the least at one k-point, among the states within 0.1 eV of the edge.", "The moments are held in their order, which a real crystal may have lost at 300 K. Another order, even of nearly the same energy, can halve or double a heavy mass.", "Values are capped at 50 mₑ. A heavier mass is only rough, and the interpolation's noise can make it far too light.", "The remaining notes are on the crystal's structure and ground state.", "r²SCAN can choose the wrong magnetic order, or give one to a crystal that really has none."], "caution": "Some of these results are doubtful; see the notes after them.", "structure": {"cell": {"a": 9.197, "b": 3.502, "c": 6.507, "beta": 109.03}, "sites": [["Cu", "2a", 0, 0, 0], ["V", "4i", 0.1985, 0, 0.6646], ["O", "4i", 0.0371, 0, 0.7337], ["O", "4i", 0.3034, 0, 0.4279], ["O", "4i", 0.3464, 0, 0.8919]], "relaxed_in": "r²SCAN", "starting_structure": "a calculated one from the Alexandria database"}, "values": {"electron_mass_mₑ": 17, "electron_masses_by_direction_mₑ": {"at 5° from a": 10, "along b": 23, "at 5° from the normal to the ab plane": 28}, "electron_density_of_states_mass_mₑ": 22, "effective_density_of_conduction_states_at_300_K_per_cm3": 2.6e+21, "distance_to_the_next_conduction_band_of_its_spin_eV": 1.09, "hole_mass_mₑ": 6.8, "hole_masses_by_direction_mₑ": {"along b": 3.0, "at 24° from the normal to the ab plane": 9.9, "at 5° from [10−1]": "over 50"}, "hole_density_of_states_mass_mₑ": 6.6, "effective_density_of_valence_states_at_300_K_per_cm3": 4.2e+20, "distance_to_the_next_valence_band_of_its_spin_eV": 0.32}, "ground_state": {"method": "r²SCAN", "program": "dft", "energy_above_hull_meV_per_atom": 8, "magnetic_order": "antiferromagnetic"}, "notes_on_the_results": {"notes": ["Holes: 3.01 mₑ along b, 9.92 at 24° from the normal to the ab plane and 140 at 5° from [10−1], with a harmonic mean of 6.82. Their density-of-states mass, with all bands and valleys, is 6.58 mₑ. At the edge's own wavevector, the next band of its spin lies 0.49 eV lower. Among the states within 0.1 eV of the edge, that vertical distance falls to about 0.32 eV.", "The gap of these bands, 1.22 eV, is well under HSE06's, 3.27, but HSE06 can overstate the gaps of such compounds, so either may be the nearer.", "The magnetic cell is twice as large as the crystal's primitive cell. That folds the bands, so the next band can be the same one, brought from another wavevector.", "The remaining notes are on the crystal's structure and ground state.", "The crystal lies 8 meV per atom above another structure of this formula, one from the Materials Project in space group P-1.", "Without a U, the gap in r²SCAN of a compound with moments on an open d shell can be several times too narrow."]}, "run_times": {"this_property": ["r²SCAN single point with band energies, 4 runs (18 atoms, 225 k-points, spin-polarised): from 21 s (bands at 86 k-points) to 36 s (bands at 320 k-points) on 16 vCPUs (AMD EPYC), summing to 2.1 min.", "BoltzTraP2, band interpolation and Boltzmann transport (18 atoms, 8 bands, 340 irreducible k-points): 5 s on 4 vCPUs (AMD EPYC).", "Together these used 33 vCPU-minutes."]}}